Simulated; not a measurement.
{"formula": "Zn3Sn2O7", "space_group": "Cmc2_1", "property": "Raman spectrum", "method": {"name": "harmonic modes at Γ, from force constants, Born charges and Raman tensors by perturbation theory in r²SCAN, with Placzek's formula for a powder's areas at 532 nm and 300 K, off resonance", "program": "The DFT code, with our own scripts for the modes, their symmetries and their areas", "known_error": "In our tests on 40 insulators, half of 110 measured Raman lines were met within 1.4%, and nine in ten within 7%; the line of largest area was the one that is measured strongest in 8 of 10 crystals (whose spectra we took from memory), and no efficiency was set against a measured one."}, "notes": ["Strongest means of largest area. Widths aren't calculated, and a narrow line may stand taller.", "Only a few kinds of bond are examined in naming a mode's motion, so it may also stretch others.", "Stability away from Γ wasn't calculated.", "The values leave out spin–orbit coupling.", "The remaining notes are on the crystal's structure and ground state.", "The gap of an oxide of Zn, Cd, In or tetravalent Sn in r²SCAN is often half the real one."], "caution": "Some of these results are doubtful; see the notes after them.", "values": {"lines_allowed_by_symmetry": 69, "strongest_line_cm-1": 611, "strongest_line_percent_of_area": 18, "strongest_line_efficiency_1e-9_per_cm_per_sr": 52, "total_efficiency_1e-9_per_cm_per_sr": 290, "lines": [{"frequency_cm-1": 27, "symmetry": "B1", "area_percent_of_strongest": null, "kinetic_energy_and_motion": "O 55%, Sn 29%, Zn 16%"}, {"frequency_cm-1": 86, "symmetry": "A1", "area_percent_of_strongest": 4, "kinetic_energy_and_motion": "Zn 59%, O 22%, Sn 20%"}, {"frequency_cm-1": 96, "symmetry": "A2", "area_percent_of_strongest": "<1", "kinetic_energy_and_motion": "Sn 49%, O 27%, Zn 24%"}, {"frequency_cm-1": 107, "symmetry": "A2", "area_percent_of_strongest": 1, "kinetic_energy_and_motion": "Zn 62%, O 19%, Sn 18%"}, {"frequency_cm-1": 116, "symmetry": "A1", "area_percent_of_strongest": 8, "kinetic_energy_and_motion": "Zn 90%"}, {"frequency_cm-1": 121, "symmetry": "B1", "area_percent_of_strongest": "<1", "kinetic_energy_and_motion": "Zn 53%, Sn 30%, O 16%"}, {"frequency_cm-1": 124, "symmetry": "B2", "area_percent_of_strongest": 1, "kinetic_energy_and_motion": "Zn 81%"}, {"frequency_cm-1": 133, "symmetry": "B2", "area_percent_of_strongest": "<1", "kinetic_energy_and_motion": "Zn 77%"}, {"frequency_cm-1": 135, "symmetry": "A2", "area_percent_of_strongest": "<1", "kinetic_energy_and_motion": "Zn 48%, Sn 46%"}, {"frequency_cm-1": 145, "symmetry": "B2", "area_percent_of_strongest": "<1", "kinetic_energy_and_motion": "Zn 64%, Sn 24%"}, {"frequency_cm-1": 147, "symmetry": "A2", "area_percent_of_strongest": "<1", "kinetic_energy_and_motion": "Zn 84%"}, {"frequency_cm-1": 148, "symmetry": "A1", "area_percent_of_strongest": 8, "kinetic_energy_and_motion": "Zn 68%, O 17%, Sn 15%"}, {"frequency_cm-1": 163, "symmetry": "A2", "area_percent_of_strongest": "<1", "kinetic_energy_and_motion": "Zn 63%, O 26%"}, {"frequency_cm-1": 164, "symmetry": "B1", "area_percent_of_strongest": 7, "kinetic_energy_and_motion": "Zn 77%"}, {"frequency_cm-1": 165, "symmetry": "A1", "area_percent_of_strongest": 16, "kinetic_energy_and_motion": "Zn 60%, Sn 25%, O 15%"}, {"frequency_cm-1": 170, "symmetry": "B2", "area_percent_of_strongest": 1, "kinetic_energy_and_motion": "Zn 56%, Sn 26%, O 18%"}, {"frequency_cm-1": 175, "symmetry": "B1", "area_percent_of_strongest": "<1", "kinetic_energy_and_motion": "Zn 61%, Sn 33%"}, {"frequency_cm-1": 179, "symmetry": "A2", "area_percent_of_strongest": "<1", "kinetic_energy_and_motion": "O 42%, Sn 41%, Zn 17%"}, {"frequency_cm-1": 187, "symmetry": "A1", "area_percent_of_strongest": 18, "kinetic_energy_and_motion": "Sn 54%, Zn 31%"}, {"frequency_cm-1": 193, "symmetry": "B1", "area_percent_of_strongest": 3, "kinetic_energy_and_motion": "Zn 51%, Sn 31%, O 18%"}, {"frequency_cm-1": 194, "symmetry": "A1", "area_percent_of_strongest": 22, "kinetic_energy_and_motion": "Zn 77%, Sn 15%"}, {"frequency_cm-1": 204, "symmetry": "B2", "area_percent_of_strongest": "<1", "kinetic_energy_and_motion": "Zn 76%, Sn 19%"}, {"frequency_cm-1": 211, "symmetry": "B2", "area_percent_of_strongest": "<1", "kinetic_energy_and_motion": "O 50%, Sn 42%"}, {"frequency_cm-1": 219, "symmetry": "A2", "area_percent_of_strongest": "<1", "kinetic_energy_and_motion": "Zn 52%, Sn 27%, O 21%"}, {"frequency_cm-1": 230, "symmetry": "B2", "area_percent_of_strongest": "<1", "kinetic_energy_and_motion": "Sn 45%, Zn 40%"}, {"frequency_cm-1": 243, "symmetry": "B1", "area_percent_of_strongest": "<1", "kinetic_energy_and_motion": "O 37%, Sn 35%, Zn 27%"}, {"frequency_cm-1": 250, "symmetry": "A1", "area_percent_of_strongest": 16, "kinetic_energy_and_motion": "O 72%, Sn 25%"}, {"frequency_cm-1": 262, "symmetry": "B1", "area_percent_of_strongest": "<1", "kinetic_energy_and_motion": "O 55%, Sn 24%, Zn 21%"}, {"frequency_cm-1": 266, "symmetry": "A2", "area_percent_of_strongest": "<1", "kinetic_energy_and_motion": "Sn 79%, Zn 16%"}, {"frequency_cm-1": 283, "symmetry": "A1", "area_percent_of_strongest": 7, "kinetic_energy_and_motion": "O 54%, Sn 29%, Zn 17%"}, {"frequency_cm-1": 283, "symmetry": "A2", "area_percent_of_strongest": 6, "kinetic_energy_and_motion": "O 77%, Zn 20%"}, {"frequency_cm-1": 286, "symmetry": "B1", "area_percent_of_strongest": "<1", "kinetic_energy_and_motion": "Zn 37%, Sn 36%, O 27%"}, {"frequency_cm-1": 289, "symmetry": "A1", "area_percent_of_strongest": 6, "kinetic_energy_and_motion": "O 43%, Zn 32%, Sn 25%"}, {"frequency_cm-1": 299, "symmetry": "B2", "area_percent_of_strongest": "<1", "kinetic_energy_and_motion": "Sn 46%, Zn 33%, O 21%"}, {"frequency_cm-1": 303, "symmetry": "B2", "area_percent_of_strongest": 8, "kinetic_energy_and_motion": "O 83%"}, {"frequency_cm-1": 304, "symmetry": "A1", "area_percent_of_strongest": 26, "kinetic_energy_and_motion": "O 80%, Sn 17%; stretches Zn–O"}, {"frequency_cm-1": 347, "symmetry": "A1", "area_percent_of_strongest": 13, "kinetic_energy_and_motion": "O 82%; stretches Zn–O"}, {"frequency_cm-1": 380, "symmetry": "B1", "area_percent_of_strongest": "<1", "kinetic_energy_and_motion": "O 93%; stretches Zn–O"}, {"frequency_cm-1": 386, "symmetry": "B2", "area_percent_of_strongest": "<1", "kinetic_energy_and_motion": "O 95%"}, {"frequency_cm-1": 405, "symmetry": "B2", "area_percent_of_strongest": "<1", "kinetic_energy_and_motion": "O 86%; stretches Zn–O"}, {"frequency_cm-1": 421, "symmetry": "A2", "area_percent_of_strongest": "<1", "kinetic_energy_and_motion": "O 95%; stretches Zn–O and Sn–O"}, {"frequency_cm-1": 429, "symmetry": "B1", "area_percent_of_strongest": "<1", "kinetic_energy_and_motion": "O 83%; stretches Zn–O and Sn–O"}, {"frequency_cm-1": 436, "symmetry": "A1", "area_percent_of_strongest": 27, "kinetic_energy_and_motion": "O 96%; stretches Zn–O and Sn–O"}, {"frequency_cm-1": 440, "symmetry": "A1", "area_percent_of_strongest": 13, "kinetic_energy_and_motion": "O 95%; stretches Zn–O"}, {"frequency_cm-1": 446, "symmetry": "A2", "area_percent_of_strongest": "<1", "kinetic_energy_and_motion": "O 90%; stretches Zn–O and Sn–O"}, {"frequency_cm-1": 448, "symmetry": "B1", "area_percent_of_strongest": "<1", "kinetic_energy_and_motion": "O 96%; stretches Zn–O"}, {"frequency_cm-1": 457, "symmetry": "B2", "area_percent_of_strongest": 6, "kinetic_energy_and_motion": "O 94%; stretches Zn–O"}, {"frequency_cm-1": 470, "symmetry": "A1", "area_percent_of_strongest": 77, "kinetic_energy_and_motion": "O 95%; stretches Zn–O"}, {"frequency_cm-1": 484, "symmetry": "B2", "area_percent_of_strongest": 4, "kinetic_energy_and_motion": "O 95%; stretches Zn–O"}, {"frequency_cm-1": 486, "symmetry": "A2", "area_percent_of_strongest": "<1", "kinetic_energy_and_motion": "O 98%; stretches Sn–O"}, {"frequency_cm-1": 489, "symmetry": "B1", "area_percent_of_strongest": "<1", "kinetic_energy_and_motion": "O 97%; stretches Sn–O and Zn–O"}, {"frequency_cm-1": 499, "symmetry": "A2", "area_percent_of_strongest": "<1", "kinetic_energy_and_motion": "O 96%; stretches Zn–O"}, {"frequency_cm-1": 501, "symmetry": "B2", "area_percent_of_strongest": "<1", "kinetic_energy_and_motion": "O 96%; stretches Zn–O"}, {"frequency_cm-1": 520, "symmetry": "B1", "area_percent_of_strongest": "<1", "kinetic_energy_and_motion": "O 99%; stretches Sn–O"}, {"frequency_cm-1": 530, "symmetry": "A1", "area_percent_of_strongest": 9, "kinetic_energy_and_motion": "O 100%; stretches Sn–O"}, {"frequency_cm-1": 532, "symmetry": "A2", "area_percent_of_strongest": "<1", "kinetic_energy_and_motion": "O 96%; stretches Sn–O"}, {"frequency_cm-1": 552, "symmetry": "A2", "area_percent_of_strongest": "<1", "kinetic_energy_and_motion": "O 98%; stretches Zn–O"}, {"frequency_cm-1": 556, "symmetry": "B2", "area_percent_of_strongest": 2, "kinetic_energy_and_motion": "O 97%; stretches Zn–O and Sn–O"}, {"frequency_cm-1": 561, "symmetry": "B2", "area_percent_of_strongest": 2, "kinetic_energy_and_motion": "O 98%; stretches Zn–O and Sn–O"}, {"frequency_cm-1": 575, "symmetry": "B1", "area_percent_of_strongest": 3, "kinetic_energy_and_motion": "O 97%; stretches Sn–O"}, {"frequency_cm-1": 578, "symmetry": "A1", "area_percent_of_strongest": 16, "kinetic_energy_and_motion": "O 93%; stretches Zn–O"}, {"frequency_cm-1": 611, "symmetry": "A1", "area_percent_of_strongest": 100, "kinetic_energy_and_motion": "O 93%; stretches Sn–O"}, {"frequency_cm-1": 612, "symmetry": "B1", "area_percent_of_strongest": 27, "kinetic_energy_and_motion": "O 94%; stretches Sn–O"}, {"frequency_cm-1": 618, "symmetry": "A1", "area_percent_of_strongest": 66, "kinetic_energy_and_motion": "O 94%; stretches Sn–O"}, {"frequency_cm-1": 624, "symmetry": "B1", "area_percent_of_strongest": 15, "kinetic_energy_and_motion": "O 94%; stretches Sn–O"}, {"frequency_cm-1": 653, "symmetry": "A2", "area_percent_of_strongest": "<1", "kinetic_energy_and_motion": "O 95%; stretches Sn–O"}, {"frequency_cm-1": 666, "symmetry": "B2", "area_percent_of_strongest": "<1", "kinetic_energy_and_motion": "O 95%; stretches Sn–O"}, {"frequency_cm-1": 690, "symmetry": "A2", "area_percent_of_strongest": 2, "kinetic_energy_and_motion": "O 99%; stretches Sn–O"}, {"frequency_cm-1": 691, "symmetry": "B2", "area_percent_of_strongest": 5, "kinetic_energy_and_motion": "O 100%; stretches Sn–O"}], "optical_modes_by_where_symmetry_allows_them": {"Raman": "17A2", "Raman and infrared": "18A1 + 16B1 + 18B2"}, "mean_electronic_permittivity": 4.42}, "structure": {"cell": {"a": 18.785, "b": 5.327, "c": 5.312}, "sites": [["Zn", "4a", 0, 0.2465, 0], ["Zn", "8b", 0.2045, 0.2764, 0.0667], ["Sn", "8b", 0.1038, 0.2473, 0.5294], ["O", "4a", 0, 0.1204, 0.6242], ["O", "8b", 0.0745, 0.4185, 0.2014], ["O", "8b", 0.1358, 0.0826, 0.8558], ["O", "8b", 0.2056, 0.3692, 0.4386]], "relaxed_in": "r²SCAN", "starting_structure": "a calculated one from the Alexandria database"}, "ground_state": {"method": "r²SCAN", "program": "dft", "energy_above_hull_meV_per_atom": 55, "magnetic_order": "none"}, "notes_on_the_results": {"notes": ["Its lines under 50 cm⁻¹ aren't counted among the strongest, in the shares or in the efficiencies. They lie close to the laser's own line, and their areas go nearly as the inverse square of an unsure frequency. As calculated, and in percent of the strongest line above 50 cm⁻¹, the area is 4 at 27 cm⁻¹.", "The line at 470 cm⁻¹ is 77% as strong as the strongest, so the calculation's error could make them change places.", "A spectrum might not resolve the strongest and the line at 612.1 cm⁻¹. As one line, they would have an efficiency of 66.1 × 10⁻⁹ per cm and steradian, but only vibrations that symmetry makes equal count as one line here.", "In the vibration at 611 cm⁻¹, with the largest move of an atom taken as 0.1 Å, the first-order changes of length include −0.01 to +0.09 Å for Zn–O (1.98 to 2.11 Å long, and changing most at 1.98) and −0.10 to +0.04 Å for Sn–O (2.03 to 2.12 Å long, and changing most at 2.08).", "For the three strongest lines above 50 cm⁻¹, the sites with at least 15% of the kinetic energy are: O4 (55%) and O3 (29%) in the A1 line at 611 cm⁻¹; O3 (56%), O2 (21%) and O4 (18%) in the A1 line at 470 cm⁻¹; O3 (39%), O2 (30%) and O4 (22%) in the A1 line at 618 cm⁻¹. An element's sites are numbered in the structure's order.", "With a least direct gap of only 1.88 eV in r²SCAN, the Raman strengths are rough, and in our test a gap of 1.2 eV gave ZnO the wrong strongest line. They grow fast as a gap narrows, so any error in the gap shows in them, and a laser of 2.33 eV that is near the real gap, or above it, gives other strengths, by resonance.", "The polar mode at 27 cm⁻¹ is so soft that a small error in the forces would move it far.", "Polar modes are given at their transverse frequencies, with only the Raman area that is scattered within about 15 cm⁻¹ of those. Their longitudinal and oblique waves scatter at other frequencies, up to 710 cm⁻¹, and are left out of the lines, the total and the shares."]}, "run_times": {"this_property": ["r²SCAN DFPT Γ-point phonons, permittivity and Born charges with their ground state (24 atoms, 75 k-points, further k-points of its own for the field's response): 19 min on 4 vCPUs (Intel Xeon Platinum 8124M).", "r²SCAN DFPT Γ-point phonons with their ground state (24 atoms, 224 k-points): 4.6 min on 16 vCPUs (Intel Xeon 6975P-C).", "r²SCAN DFPT Raman tensors and χ⁽²⁾ with their ground state (24 atoms, 36 k-points, 243-point k-mesh for the density and further k-points of its own for the field's response): 10 min on 16 vCPUs (Intel Xeon).", "Together these used 5.3 vCPU-hours."]}}